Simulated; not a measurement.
{"formula": "BN", "space_group": "P-6m2", "property": "refractive index and optical absorption", "method": {"name": "r²SCAN+rVV10 by independent particles, moved to HSE06's gap, without excitons, local fields, phonons or spin–orbit coupling", "program": "dft", "known_error": "In our tests on 54 crystals with direct gaps over 1.2 eV, it missed the refractive index measured below the gap by 3% on average, while Abbe numbers were about a quarter too high, and absorption near the edge was often only half the measured."}, "notes": ["Local fields would lower the index and the absorption most for light polarised perpendicular to its layers. In our tests on four layered semiconductors, that index less the one within the layers was 0.2 to 0.6 too high, so a large birefringence may be half the real one, and a small one many times too small or of the wrong sign.", "The remaining notes are on the crystal's structure and ground state.", "The gap in r²SCAN+rVV10 is typically 20 to 30% too narrow, by our tests."], "structure": {"cell": {"a": 2.5, "c": 6.508}, "sites": [["B", "1a", 0, 0, 0], ["B", "1d", "1/3", "2/3", 0.5], ["N", "1b", 0, 0, 0.5], ["N", "1e", "2/3", "1/3", 0]], "relaxed_in": "r²SCAN+rVV10", "starting_structure": "a calculated one from the Alexandria database"}, "values": {"refractive_index_at_long_wavelengths": 1.94, "electronic_permittivity": 3.76, "refractive_index_at_589_nm": 1.98, "refractive_index_at_589_nm_by_polarisation": {"across c": 2.1, "along c": 1.7}, "birefringence_at_long_wavelengths": 0.369, "birefringence_at_589_nm": 0.398, "abbe_number": 35, "onset_of_direct_absorption_at_1_per_μm_eV": 5.86, "onset_above_band_gap_eV": 0.2, "onset_of_direct_absorption_at_10_per_μm_eV": 6.05, "direct_absorption_at_589_nm_per_μm": 0, "efficiency_of_an_ideal_solar_cell_0.5_μm_thick_by_direct_absorption_percent": 0.0}, "measured": ["Measured on BN (zincblende, F-43m): electronic permittivity 4.46 (300 K).", "Measured on BN (cubic, F-43m): electronic permittivity 4.5 (300 K).", "Measured on BN (zincblende, F-43m): refractive index 2.117 (visible range).", "Measured on BN (hexagonal, P63/mmc): refractive index 2.2 (in the basal plane, nominally at 540-590 nm).", "Measured on BN (P63/mmc): refractive index 1.5333 (single crystal, at 1000 nm, along c, imaging spectroscopic ellipsometry).", "Measured on BN (F-43m): refractive index 2.1 (300 K, infrared).", "Measured on BN (hexagonal (h-BN), P63/mmc): refractive index 2.1 (in the basal plane).", "Measured on BN (P63/mmc): refractive index 1.5364 (single crystal, at 589 nm, along c, imaging spectroscopic ellipsometry).", "Measured on BN (hexagonal, P63/mmc): refractive index 2.2 (in the basal plane, about 540-590 nm where possible).", "Measured on BN (hexagonal layered (hBN), P63/mmc): size of the birefringence 0.9 (single crystal, at 250 nm, optically negative, imaging spectroscopic ellipsometry)."], "ground_state": {"method": "r²SCAN+rVV10", "program": "dft", "energy_above_hull_meV_per_atom": 0, "magnetic_order": "none"}, "notes_on_the_results": {"notes": ["Every transition is moved up by 0.80 eV, which makes the least direct gap 5.86 eV, as in HSE06. The band gap in HSE06 is 5.67 eV, and without phonons nothing is absorbed between the two.", "The transition across r²SCAN+rVV10's least direct gap, at K, is weak: its Kane energy 2|p|²/m is 0.52 eV, as a mean over polarisations (0.78 across c and 0.00 along c). The first transition at that point whose mean Kane energy is 1 eV or more lies 0.18 eV higher.", "Some polarisation reaches 1 per μm at 5.86 eV, and at 6.02 eV all of them do, a spread of 0.16 eV. By axis, it is first reached at 5.86 eV across c and 6.02 eV along c.", "Up to 13 eV, the mean ε₂, smoothed, has peaks of 9.2 at 7.0 eV and 3.0 at 11.2 eV.", "The onsets share the error of HSE06's gap. In our tests on crystals other than halides to which it gave 4 to 6 eV, HSE06 missed 14 measured band gaps by 0.4 eV on average, nearly always too narrow, and 28 edges of absorption by as much, either way."]}, "run_times": {"this_property": ["HSE06 single point with band energies (4 atoms, 192 k-points, bands at 5 k-points): 4 s on 16 vCPUs (AMD EPYC).", "r²SCAN+rVV10 single point with independent-particle optics, 2 runs (4 atoms, 605 k-points): 5 s (1 k-point for the optics, 8 empty bands) and 12 s (10 empty bands) on 4 vCPUs (AMD EPYC).", "Together these used 2.2 vCPU-minutes."]}}